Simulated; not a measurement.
{"material": "amorphous SiO₂/largely crystalline HfO₂ with an oxide layer of 75% Tm and 25% Po", "family": "dipole layers between amorphous silica and largely crystalline hafnia", "design": {"dopant": "Po", "codopant": "Tm", "share": 75}, "added_cations_1e14_per_cm2": {"Po": 1.81, "Tm": 5.44}, "method": "Learned potentials made this structure. NEP89 quenched the two films, and PET-MAD relaxed them, and then, with every mass set to 25 u, melted the middle of the stack at 5000 K, held it at 3200 K for 4.5 ps, cooled it to 1400 K in 9 ps and then to 100 K, and relaxed it. r²SCAN in our DFT code at 500 eV (PAW, Γ point, dipole correction) then relaxed it for up to 12 steps, towards 0.12 eV/Å. Atoms tagged 0 stayed where the potentials put them, and those tagged 2 moved as one body. The undoped stacks' and crystalline oxides' values were calculated beforehand in our DFT code, with the same PAW files. A threshold shift is the vacuum step of a blank, which is the same stack with a layer of HfO₂, less this stack's. The learned potential is poor for open 4f shells, so it melted Lu in place of Tm, and only the DFT relaxation tells the two apart. There Tm is trivalent, with its 4f electrons held in the core, so their levels are left out of the gap.", "check_against_measurements": "This method missed its check: for six elements, differences between mean shifts were 0.32 V off, where 0.25 was allowed and predicting no change gives 0.44. That supports a large change's direction, and not its size. The other quantities are unchecked. No measured shift was compared for Po. No measured shift was compared for Tm.", "limits": "There is no silicon channel, gate metal or fixed charge, and the layer was put at the interface by hand. The potentials have no explicit long-range electrostatics. PET-MAD's energies favour large dipoles more than r²SCAN's do, so it probably exaggerates differences between layers. The slab's free faces can set its gap. The melt's height is fixed by an assumed volume for each oxide, which the added thickness mostly repeats.", "note": "This is one small glass. Its step scatters from glass to glass by 0.6 to 1.2 V, depending on the layer, so only the mean of many is a prediction. A state's shares are as our DFT code divides it among the atoms, and another division would give other shares.", "caution": "Some of these results are doubtful; see the notes after them.", "zero_of_the_shifts": "The blank only adds HfO₂ to HfO₂, which should shift nothing, yet its vacuum step lies 0.26 ± 0.05 V from that of the stack with no layer, for an unknown cause. So the zero of these shifts is unsure by about that much, and those from the blank were mostly more negative than the measured ones.", "threshold_shift_of_all_cells_V": {"mean": -0.529, "standard_error": 0.073, "cells": 125, "mean_from_the_stack_with_no_layer": -0.262}, "r2SCAN": {"vacuum_step_hafnia_less_silica_eV": -1.661, "slab_gap_eV": 2.631, "highest_filled_state_shares": {"Si": 0.02, "O": 0.94, "Hf": 0.0, "Tm": 0.03, "Po": 0.0}, "lowest_empty_state_shares": {"Si": 0.02, "O": 0.46, "Hf": 0.01, "Tm": 0.01, "Po": 0.49}, "threshold_shift_V": -0.18, "largest_force_left_eV_per_angstrom": 0.116, "dopants": {"Po": {"effective_coordination_number": 3.19, "oxygen_bond_angstrom": 2.04, "share_of_its_oxygens_on_Si": 0.57, "share_of_its_oxygens_on_Hf": 0.29}, "Tm": {"effective_coordination_number": 4.94, "oxygen_bond_angstrom": 2.197, "share_of_its_oxygens_on_Si": 0.46, "share_of_its_oxygens_on_Hf": 0.57}}, "Si_O_Si_bridges": 39, "oxygens_on_one_Si": 18, "O_O_bonds": 0}, "structure_from_the_learned_potentials": {"cell_angstrom": [10.5, 10.5, 29.0], "elements": "Si O O O O Si Si O O O Si O Si O O Si Si O Si Si O O O O O O O Si O O Si O O O O O O O Si O Si Si O O Si O Si O O O O Si O O O O Si O O O Si O O Si O O Si O O Si Si Si O O O O Hf O O Hf Hf O O O O O Hf O O O O O Hf O O O Hf O O O O O O Hf O O Hf Hf Hf O O O O O Hf O O Hf Hf Hf O O Hf O O Hf O O O O Hf Hf O O Hf O Hf O Hf Hf O Hf Hf O O O O O O O O O Tm Po O O Po Tm Tm Tm O O Tm O Tm", "tags": "111110100100100011010101010011010011110010011010100100100001111001011011112111211211121112121122212211112122121221111112222221212122112222122222111111111111111111111", "positions_angstrom": [[7.849, 0.724, 12.051], [7.928, 9.641, 12.451], [3.198, 8.871, 10.619], [10.373, 7.373, 18.618], [8.779, 10.168, 18.211], [1.683, 9.349, 5.737], [9.157, 6.828, 9.459], [3.358, 4.165, 8.333], [4.925, 0.256, 5.495], [8.77, 8.08, 10.485], [9.61, 0.079, 5.922], [5.833, 0.377, 7.962], [3.475, 9.738, 14.991], [0.012, 7.313, 8.614], [5.95, 8.423, 5.165], [5.747, 9.278, 8.231], [7.662, 2.315, 9.73], [1.957, 9.326, 14.541], [7.364, 8.308, 6.009], [4.933, 1.307, 13.26], [2.105, 6.207, 7.58], [9.692, 5.78, 10.601], [8.967, 1.576, 5.743], [0.708, 5.524, 12.593], [4.511, 8.769, 7.286], [5.525, 8.715, 9.705], [7.072, 8.589, 7.593], [4.584, 9.181, 5.692], [4.182, 8.34, 15.486], [1.196, 10.024, 12.043], [1.116, 0.447, 8.042], [3.747, 1.65, 12.268], [8.209, 4.13, 6.434], [3.106, 8.949, 5.014], [6.012, 4.924, 12.404], [1.283, 2.613, 11.609], [6.14, 2.777, 9.598], [9.847, 8.212, 13.249], [8.014, 2.541, 6.666], [8.266, 6.064, 8.334], [8.616, 8.237, 12.107], [0.682, 6.831, 7.209], [0.907, 7.991, 6.13], [1.071, 7.673, 11.034], [6.351, 6.393, 11.818], [1.533, 2.036, 8.027], [0.724, 6.098, 11.084], [8.243, 2.182, 8.237], [1.551, 5.243, 9.993], [2.145, 10.183, 7.049], [6.48, 2.259, 6.258], [1.623, 9.244, 10.754], [10.131, 0.107, 7.479], [10.202, 5.732, 6.553], [7.809, 0.832, 10.448], [7.892, 6.78, 5.84], [8.597, 5.654, 6.784], [3.987, 2.076, 7.067], [8.492, 9.428, 5.602], [5.134, 2.383, 14.492], [2.864, 2.635, 11.286], [3.887, 6.437, 9.578], [8.534, 3.303, 10.641], [5.31, 1.259, 6.699], [0.48, 10.253, 5.043], [3.299, 2.041, 9.773], [3.064, 2.584, 8.265], [1.205, 10.126, 9.453], [7.561, 7.106, 12.663], [2.675, 5.5, 8.9], [4.381, 7.818, 10.424], [9.053, 3.869, 15.377], [1.626, 1.805, 14.508], [3.879, 0.002, 20.409], [1.989, 9.299, 22.172], [0.128, 0.387, 20.335], [6.639, 9.166, 18.535], [1.257, 3.833, 17.454], [8.987, 9.299, 22.171], [5.095, 1.541, 16.498], [1.899, 7.006, 19.82], [3.739, 8.973, 23.985], [9.02, 5.128, 18.288], [8.785, 2.286, 18.212], [1.856, 8.977, 19.252], [1.984, 1.327, 21.971], [8.722, 1.014, 16.568], [6.993, 8.364, 16.734], [5.027, 8.11, 18.962], [5.488, 4.048, 22.171], [3.381, 2.306, 19.453], [8.989, 4.051, 22.174], [5.582, 6.483, 19.828], [3.422, 0.362, 16.156], [3.738, 1.28, 23.925], [0.237, 6.532, 23.935], [3.74, 10.412, 22.454], [8.505, 3.936, 13.844], [7.238, 6.531, 23.93], [1.989, 4.051, 22.169], [5.947, 6.052, 15.135], [7.083, 10.471, 20.261], [6.916, 0.867, 15.904], [5.289, 1.473, 19.796], [0.241, 3.721, 23.984], [7.48, 7.707, 19.664], [5.488, 7.827, 23.561], [0.237, 10.414, 22.455], [7.292, 3.888, 18.494], [7.237, 3.721, 23.986], [2.228, 6.088, 18.121], [0.237, 8.975, 23.984], [8.986, 1.327, 21.974], [9.868, 2.486, 15.69], [0.33, 5.603, 17.358], [5.414, 0.256, 18.158], [5.643, 2.712, 18.044], [8.728, 1.106, 19.821], [9.008, 6.428, 19.851], [8.987, 7.827, 23.561], [8.989, 6.578, 21.977], [3.739, 6.531, 23.933], [5.487, 2.576, 23.56], [5.486, 1.326, 21.974], [0.238, 1.281, 23.927], [1.731, 2.144, 16.387], [7.236, 8.972, 23.985], [5.596, 5.172, 18.342], [5.486, 6.574, 21.977], [10.042, 5.128, 15.582], [8.988, 2.576, 23.56], [1.987, 7.828, 23.564], [0.373, 5.663, 20.375], [7.319, 5.219, 20.295], [0.238, 5.166, 22.462], [5.489, 9.298, 22.169], [3.739, 5.165, 22.459], [7.239, 1.28, 23.931], [2.079, 0.562, 19.712], [7.238, 5.163, 22.459], [1.987, 6.578, 21.98], [1.988, 2.576, 23.557], [7.239, 10.414, 22.457], [3.738, 3.722, 23.984], [4.98, 7.352, 11.888], [3.553, 4.082, 11.336], [3.555, 2.966, 16.576], [6.42, 1.262, 12.618], [3.673, 5.715, 20.266], [9.151, 1.417, 12.746], [0.633, 7.424, 16.086], [7.133, 2.535, 20.058], [3.506, 4.209, 18.328], [6.163, 7.994, 14.951], [10.018, 10.264, 15.725], [4.544, 10.326, 13.89], [1.039, 7.363, 14.077], [6.389, 4.164, 14.32], [5.267, 4.445, 10.259], [9.904, 3.462, 12.106], [1.285, 0.752, 17.832], [7.645, 3.83, 16.252], [0.371, 0.431, 13.699], [6.594, 6.151, 10.278], [0.314, 9.23, 17.539]]}, "structure_after_r2SCAN": {"cell_angstrom": [10.5, 10.5, 29.0], "elements": "Si O O O O Si Si O O O Si O Si O O Si Si O Si Si O O O O O O O Si O O Si O O O O O O O Si O Si Si O O Si O Si O O O O Si O O O O Si O O O Si O O Si O O Si O O Si Si Si O O O O Hf O O Hf Hf O O O O O Hf O O O O O Hf O O O Hf O O O O O O Hf O O Hf Hf Hf O O O O O Hf O O Hf Hf Hf O O Hf O O Hf O O O O Hf Hf O O Hf O Hf O Hf Hf O Hf Hf O O O O O O O O O Tm Po O O Po Tm Tm Tm O O Tm O Tm", "tags": "111110100100100011010101010011010011110010011010100100100001111001011011112111211211121112121122212211112122121221111112222221212122112222122222111111111111111111111", "positions_angstrom": [[7.804, 0.681, 12.03], [7.904, 9.604, 12.446], [3.2, 8.871, 10.638], [10.295, 7.393, 18.568], [8.701, 10.182, 18.13], [1.683, 9.349, 5.737], [9.168, 6.811, 9.455], [3.358, 4.165, 8.333], [4.925, 0.256, 5.495], [8.774, 8.046, 10.49], [9.61, 0.079, 5.922], [5.833, 0.377, 7.962], [3.401, 9.708, 14.982], [0.012, 7.313, 8.614], [5.95, 8.423, 5.165], [5.747, 9.278, 8.231], [7.629, 2.28, 9.716], [1.891, 9.311, 14.5], [7.364, 8.308, 6.009], [4.878, 1.244, 13.229], [2.105, 6.207, 7.58], [9.707, 5.744, 10.581], [8.967, 1.576, 5.743], [0.71, 5.493, 12.592], [4.511, 8.769, 7.286], [5.525, 8.709, 9.703], [7.072, 8.589, 7.593], [4.584, 9.181, 5.692], [4.089, 8.293, 15.446], [1.123, 9.952, 12.021], [1.116, 0.447, 8.042], [3.677, 1.523, 12.235], [8.209, 4.13, 6.434], [3.106, 8.949, 5.014], [5.976, 4.914, 12.384], [1.236, 2.546, 11.584], [6.104, 2.726, 9.581], [9.819, 8.159, 13.249], [8.014, 2.541, 6.666], [8.266, 6.064, 8.334], [8.597, 8.2, 12.107], [0.682, 6.831, 7.209], [0.907, 7.991, 6.13], [1.099, 7.624, 11.021], [6.34, 6.365, 11.782], [1.533, 2.036, 8.027], [0.737, 6.055, 11.079], [8.243, 2.182, 8.237], [1.565, 5.192, 9.994], [2.145, 10.183, 7.049], [6.48, 2.259, 6.258], [1.616, 9.209, 10.735], [10.131, 0.107, 7.479], [10.202, 5.732, 6.553], [7.78, 0.796, 10.426], [7.892, 6.78, 5.84], [8.597, 5.654, 6.784], [3.987, 2.076, 7.067], [8.492, 9.428, 5.602], [5.048, 2.347, 14.433], [2.822, 2.578, 11.304], [3.86, 6.439, 9.6], [8.474, 3.283, 10.633], [5.31, 1.259, 6.699], [0.48, 10.253, 5.043], [3.301, 2.062, 9.777], [3.064, 2.584, 8.265], [1.215, 10.105, 9.44], [7.552, 7.057, 12.637], [2.675, 5.5, 8.9], [4.383, 7.819, 10.427], [8.986, 3.891, 15.321], [1.575, 1.801, 14.459], [3.81, 0.031, 20.332], [1.911, 9.334, 22.096], [0.05, 0.395, 20.256], [6.554, 9.171, 18.459], [1.197, 3.859, 17.386], [8.91, 9.334, 22.094], [5.004, 1.537, 16.444], [1.823, 7.021, 19.745], [3.662, 9.008, 23.908], [8.944, 5.141, 18.222], [8.708, 2.293, 18.138], [1.782, 8.991, 19.17], [1.907, 1.362, 21.894], [8.645, 1.029, 16.494], [6.886, 8.372, 16.649], [4.941, 8.128, 18.891], [5.41, 4.083, 22.094], [3.301, 2.316, 19.359], [8.911, 4.086, 22.098], [5.51, 6.504, 19.751], [3.344, 0.331, 16.143], [3.66, 1.315, 23.848], [0.159, 6.567, 23.859], [3.662, 10.447, 22.378], [8.431, 3.947, 13.795], [7.161, 6.566, 23.854], [1.912, 4.086, 22.093], [5.833, 6.059, 15.088], [7.008, 10.485, 20.184], [6.839, 0.888, 15.841], [5.211, 1.494, 19.724], [0.163, 3.756, 23.907], [7.401, 7.72, 19.583], [5.41, 7.862, 23.484], [0.16, 10.449, 22.379], [7.216, 3.9, 18.427], [7.159, 3.756, 23.909], [2.153, 6.114, 18.048], [0.16, 9.01, 23.907], [8.908, 1.362, 21.897], [9.802, 2.508, 15.635], [0.249, 5.618, 17.304], [5.354, 0.275, 18.093], [5.55, 2.742, 17.969], [8.654, 1.109, 19.741], [8.927, 6.442, 19.78], [8.91, 7.862, 23.485], [8.912, 6.614, 21.9], [3.662, 6.566, 23.856], [5.41, 2.611, 23.484], [5.408, 1.361, 21.898], [0.16, 1.316, 23.85], [1.647, 2.165, 16.326], [7.159, 9.007, 23.908], [5.529, 5.199, 18.27], [5.408, 6.609, 21.9], [9.982, 5.143, 15.52], [8.91, 2.611, 23.483], [1.91, 7.863, 23.488], [0.296, 5.668, 20.297], [7.244, 5.235, 20.222], [0.161, 5.201, 22.385], [5.411, 9.333, 22.092], [3.661, 5.2, 22.383], [7.161, 1.315, 23.855], [2.002, 0.563, 19.633], [7.161, 5.198, 22.382], [1.909, 6.614, 21.903], [1.911, 2.611, 23.48], [7.162, 10.449, 22.381], [3.66, 3.757, 23.908], [4.997, 7.354, 11.882], [3.528, 4.011, 11.446], [3.476, 2.968, 16.49], [6.363, 1.192, 12.587], [3.598, 5.731, 20.188], [9.086, 1.401, 12.724], [0.548, 7.426, 16.03], [7.058, 2.549, 19.983], [3.437, 4.229, 18.238], [6.034, 7.981, 14.901], [9.937, 10.27, 15.659], [4.51, 10.28, 13.907], [0.999, 7.352, 14.06], [6.299, 4.158, 14.297], [5.208, 4.379, 10.281], [9.861, 3.447, 12.086], [1.19, 0.778, 17.767], [7.579, 3.86, 16.197], [0.319, 0.407, 13.664], [6.548, 6.1, 10.244], [0.23, 9.242, 17.469]]}, "notes_on_the_results": {"known_limit": "Where our DFT code holds a lanthanide's 4f shell in the core, it uses pslibrary's PAW files with an added f projector. That projector was set by agreement with VASP, so a repeat in VASP isn't wholly independent. "}, "run_times": ["melt and quench of 2 cells with the learned potential PET-MAD, 64 runs (165 atoms): 2,279 to 7,648 s each on 4 vCPUs (AMD EPYC, Intel Xeon).", "r²SCAN relaxation in our DFT code, 127 runs (165 atoms): 363 to 1,879 s each on 16 vCPUs (AMD EPYC, Intel Xeon).", "HSE06 single point in our DFT code, 4 runs (165 atoms): 775 to 1,304 s each on 16 vCPUs (AMD EPYC, Intel Xeon)."]}